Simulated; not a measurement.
{"formula": "HoIrSn", "space_group": "P-62m", "property": "Mössbauer parameters", "of": {"nucleus": "193Ir"}, "method": {"name": "r²SCAN", "program": "our DFT code", "known_error": "These runs use's own PAW data, which differ from the ground state's."}, "notes": ["Spin–orbit coupling is left out, which can move the gradients at and beside Ir and Sn. In our tests it moved some heavy elements' by next to nothing, and Bi's in Bi₂Se₃ by over half.", "The remaining notes are on the crystal's structure and ground state.", "Ho is calculated as trivalent, with its 4f electrons held in the core, so their moment and levels are left out. Its PAW file is pslibrary's, regenerated with an added f projector that was set by agreement with VASP.", "The ground state's values with spin–orbit coupling are our DFT code's without it, plus the changes that VASP finds in r²SCAN, since our DFT code can't add it with our PAW files that hold 4f electrons in the core."], "caution": "The crystal's structure or ground state is in some doubt; see the notes after the results.", "values": {"sites": {"Ir1": {"isomer_shift_mm_per_s": 0.26, "quadrupole_splitting_mm_per_s": 2.69, "Vzz_1e21_V_per_m2": 17.5, "asymmetry": 0, "Vzz_axis": "along c"}, "Ir2": {"isomer_shift_mm_per_s": 0.9, "quadrupole_splitting_mm_per_s": 6.49, "Vzz_1e21_V_per_m2": 42.1, "asymmetry": 0, "Vzz_axis": "along c"}}, "mean_isomer_shift_mm_per_s": 0.68}, "structure": {"cell": {"a": 7.46, "c": 3.874}, "sites": [["Ho", "3f", 0.4052, 0, 0], ["Ir", "1a", 0, 0, 0], ["Ir", "2d", "1/3", "2/3", 0.5], ["Sn", "3g", 0.7388, 0, 0.5]], "relaxed_in": "r²SCAN", "starting_structure": "a calculated one from the Materials Project"}, "ground_state": {"method": "r²SCAN", "program": "our DFT code", "energy_above_hull_meV_per_atom": 0, "magnetic_order_without_4f_moments": "none"}, "notes_on_the_results": {"notes": ["The parameters are for atoms at rest. Velocities are for the γ ray of 73 keV. The splitting has the sign of eQVzz, for the ground level's tabulated quadrupole moment Q of +751 mb (Stone, IAEA, INDC(NDS)-0833, 2021). A site's number counts its element's sites in the structure's order.", "By Löwdin's projections in our DFT code, Ir1's d orbitals hold 8.17 electrons, and dxy + dx²−y² − (dxz + dyz)/2 − dz² is +0.08, with z along the axis of Vzz; Ir2's d orbitals hold 8.19 electrons, and dxy + dx²−y² − (dxz + dyz)/2 − dz² is −0.05, with z along the axis of Vzz. These counts move charge from anions to cations, so they compare only between sites with like neighbours, and to about 0.03 electron. A positive imbalance makes Vzz more positive, but uneven p orbitals, which aren't counted, often outweigh it.", "The isomer shift is against Ir metal, from the density at the nucleus by a straight line that is fitted to the measured shifts of 7 sites. So few sites make the known error itself unsure, and five of them are complex ions, which we calculated in salts of our own choice. Any hyperfine field from the 4f moments of Ho is left out.", "The remaining notes are on the crystal's structure and ground state.", "Learned potentials relaxed some other structures of this formula and put them higher, and DFT didn't calculate them, so one may still be lower."]}, "run_times": {"this_property": ["Our DFT code, r²SCAN single point with electric field gradients (9 atoms, 2,541 k-points): 73 s on 4 vCPUs (Intel Xeon).", "Our DFT code, r²SCAN single point with electric field gradients on a coarser k-mesh as a check (9 atoms, 1,377 k-points): 2.4 min on 4 vCPUs (Intel Xeon).", "Our DFT code, r²SCAN single point (9 atoms, 637 k-points): 37 s on 4 vCPUs (AMD EPYC).", "Together these used 17 vCPU-minutes."]}}